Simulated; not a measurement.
{"formula": "LiTlY2S4", "space_group": "Cmcm", "property": "refractive index and optical absorption", "method": {"name": "r²SCAN by independent particles, moved to HSE06's gap, without excitons, local fields, phonons or spin–orbit coupling", "program": "dft", "known_error": "In our tests on 54 crystals with direct gaps over 1.2 eV, it missed the refractive index measured below the gap by 3% on average, while Abbe numbers were about a quarter too high, and absorption near the edge was often only half the measured."}, "notes": ["If p, d or f levels of Tl form a band edge, spin–orbit coupling mixes them, which can brighten a weak or forbidden transition, though not one that parity forbids, and can shrink the spread between polarisations.", "The onsets share the error of HSE06's gap. In our tests on 150 semiconductors to which it gave 1 to 4 eV, HSE06 missed the measured gap by 0.3 eV on average, and was up to about 1 eV too narrow in ionic ones.", "Coordinates of k are in the reciprocal axes of the conventional cell.", "The remaining notes are on the crystal's structure and ground state.", "The gap in r²SCAN is typically 20 to 30% too narrow, by our tests."], "structure": {"cell": {"a": 4.011, "b": 13.414, "c": 14.012}, "sites": [["Li", "4c", 0, 0.1736, 0.25], ["Tl", "4c", 0, 0.8994, 0.25], ["Y", "8f", 0, 0.3655, 0.5606], ["S", "4a", 0, 0, 0], ["S", "4c", 0, 0.5777, 0.25], ["S", "8f", 0, 0.2624, 0.1061]], "relaxed_in": "r²SCAN", "starting_structure": "a calculated one from the Alexandria database"}, "values": {"refractive_index_at_long_wavelengths": 2.42, "electronic_permittivity": 5.84, "refractive_index_at_589_nm": 2.57, "refractive_index_at_589_nm_by_polarisation": {"along a": 2.58, "along b": 2.59, "along c": 2.53}, "birefringence_at_long_wavelengths": 0.044, "birefringence_at_589_nm": 0.053, "abbe_number": null, "onset_of_direct_absorption_at_1_per_μm_eV": 2.71, "onset_above_band_gap_eV": 0.39, "onset_of_direct_absorption_at_10_per_μm_eV": 3.84, "direct_absorption_at_589_nm_per_μm": 0, "efficiency_of_an_ideal_solar_cell_0.5_μm_thick_by_direct_absorption_percent": 6.7}, "ground_state": {"method": "r²SCAN", "program": "dft", "energy_above_hull_meV_per_atom": 26, "magnetic_order": "none"}, "notes_on_the_results": {"notes": ["Every transition is moved up by 0.46 eV, which makes the least direct gap 2.65 eV, as in HSE06. The band gap in HSE06 is 2.32 eV, and without phonons nothing is absorbed between the two.", "The transition across r²SCAN's least direct gap, at a point near k = (0, 0.84, 0), is weak: its Kane energy 2|p|²/m is 0.17 eV, as a mean over polarisations (0.00 along a, 0.00 along b and 0.50 along c). The first transition at that point whose mean Kane energy is 1 eV or more lies 1.27 eV higher.", "Some polarisation reaches 1 per μm at 2.66 eV, and at 3.27 eV all of them do, a spread of 0.61 eV. By axis, it is first reached at 3.21 eV along a, 2.71 eV along b and 2.66 eV along c.", "Up to 10 eV, the mean ε₂, smoothed by 0.1 eV, has a peak of 11 at 5.9 eV.", "The mean index rises by 0.1433 from 656 to 486 nm, for an Abbe number of 11.0, which doesn't count, since the crystal absorbs at or near those wavelengths.", "Sunlight (AM1.5G) offers 8.6 mA/cm² above the band gap of 2.32 eV, of which a film 500 nm thick on a mirror, with no reflection at its front, absorbs 3.6 by direct transitions. With only the radiative loss of a perfect absorber with that gap, a film's efficiency would be 6.7%. With so indirect a gap a real film also absorbs with a phonon's help, as silicon does, and could be far more efficient."]}, "run_times": {"this_property": ["HSE06 single point with band energies (16 atoms, 24 k-points, bands at 3 k-points): 21 s on 16 vCPUs (Intel Xeon).", "r²SCAN single point with independent-particle optics (16 atoms, 48 k-points, 24-point k-mesh for the optics, 152 bands, k·p interpolation between the k-points): 2.0 min on 4 vCPUs (Intel Xeon).", "r²SCAN single point with independent-particle optics (16 atoms, 48 k-points, 1 k-point for the optics, 48 empty bands): 38 s on 4 vCPUs (Intel Xeon).", "Together these used 16 vCPU-minutes."]}}